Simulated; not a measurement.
{"formula": "CoSnS", "space_group": "P2_1/c", "property": "refractive index and optical absorption", "method": {"name": "r²SCAN by independent particles, moved to HSE06's gap, without excitons, local fields, phonons or spin–orbit coupling", "program": "dft", "known_error": "In our tests on 54 crystals with direct gaps over 1.2 eV, it missed the refractive index measured below the gap by 3% on average, while Abbe numbers were about a quarter too high, and absorption near the edge was often only half the measured."}, "notes": ["The onsets share the error of HSE06's gap. In our tests on eight compounds of Cr, Fe, Co or Ni without moments, HSE06's gap was always wider than the measured one, by 0.5 to 2.3 eV, about as much as it lay above plain r²SCAN's.", "Coordinates of k are in the reciprocal axes of the conventional cell.", "The remaining notes are on the crystal's structure and ground state.", "r²SCAN puts the magnetic metals Cr, Fe and Co too low in energy beside many of their compounds, so this crystal's energy above the hull may be too high."], "caution": "The crystal's structure or ground state is in some doubt; see the notes after the results.", "structure": {"cell": {"a": 6.027, "b": 5.924, "c": 6.02, "beta": 112.75}, "sites": [["Co", "4e", 0.1923, 0.0201, 0.192], ["Sn", "4e", 0.3534, 0.6351, 0.1282], ["S", "4e", 0.1436, 0.1373, 0.8278]], "relaxed_in": "r²SCAN", "starting_structure": "a guess, made by putting other elements into another crystal's structure, and relaxing or resizing it with learned potentials"}, "values": {"refractive_index_at_long_wavelengths": 4.97, "electronic_permittivity": 24.7, "refractive_index_at_589_nm": 4.33, "refractive_index_at_589_nm_by_polarisation": {"perpendicular to the bc plane": 4.34, "along b": 4.24, "along c": 4.44}, "birefringence_at_long_wavelengths": 0.181, "birefringence_at_589_nm": 0.192, "abbe_number": null, "onset_of_direct_absorption_at_1_per_μm_eV": 0.77, "onset_above_band_gap_eV": 0.36, "onset_of_direct_absorption_at_10_per_μm_eV": 1.03, "direct_absorption_at_589_nm_per_μm": 59, "efficiency_of_an_ideal_solar_cell_0.5_μm_thick_by_direct_absorption_percent": 8.5}, "ground_state": {"method": "r²SCAN", "program": "dft", "energy_above_hull_meV_per_atom": 4, "magnetic_order": "none"}, "notes_on_the_results": {"notes": ["Every transition is moved up by 0.20 eV, which makes the least direct gap 0.73 eV, as in HSE06. The band gap in HSE06 is 0.41 eV, and without phonons nothing is absorbed between the two.", "The transition across r²SCAN's least direct gap, at the zone-boundary point k = (0.5, 0.5, −0.5), is forbidden or nearly so: its Kane energy 2|p|²/m is under 0.01 eV. The first transition at that point whose mean Kane energy is 1 eV or more lies 0.29 eV higher.", "Some polarisation reaches 1 per μm at 0.75 eV, and at 0.85 eV all of them do, a spread of 0.09 eV. The first polarisation lies at 8° from c and the last along b, 90° apart.", "Up to 8 eV, the mean ε₂, smoothed, has a peak of 27 at 1.9 eV.", "Light of 589 nm lies above the direct gap, so the index there is the real part of a complex one, which we haven't tested and which can change fast with the wavelength. The mean index doesn't rise from 656 nm to 486, where it is 5.24 and 4.16, so it has no Abbe number.", "Sunlight (AM1.5G) offers 66.9 mA/cm² above the band gap of 0.41 eV, of which a film 500 nm thick on a mirror, with no reflection at its front, absorbs 56.6 by direct transitions. With only the radiative loss of a perfect absorber with that gap, a film's efficiency would be 8.5%.", "The remaining notes are on the crystal's structure and ground state.", "An estimate puts this formula's other structure higher. It rests on a stored DFT result in the DFT code's r²SCAN+rVV10, shifted by a fit to the scale of the DFT code's r²SCAN. Only the shift depends on a structure that a learned potential relaxed.", "In r²SCAN, a gap as narrow as this crystal's is often half the real one, or less."]}, "run_times": {"this_property": ["HSE06 single point with band energies, 4 runs (12 atoms, 80 k-points): from 47 s to 65 s (both of those: bands at 10 k-points) on 16 vCPUs (AMD EPYC), summing to 3.8 min.", "HSE06 single point (12 atoms, 80 k-points): 96 s on 16 vCPUs (AMD EPYC).", "r²SCAN single point with independent-particle optics, 2 runs (12 atoms, 180 k-points): 42 s (1 k-point for the optics, 37 empty bands) and 15 min (61 empty bands) on 4 vCPUs (AMD EPYC).", "Together these used 2.5 vCPU-hours."]}}